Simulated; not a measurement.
{"formula": "ZrSe2", "space_group": "P-3m1", "property": "the electronic and static permittivities, Born charges and optical vibrations at Γ", "method": {"name": "the dielectric response, starting from the crystal as relaxed in r²SCANh", "program": "our DFT code", "run_in": "r²SCANh", "by_quantity": ["birefringence: r²SCANh, of the electrons alone, at long wavelengths; in size", "refractive index: r²SCANh, of the electrons alone, at long wavelengths"], "in_general": "Perturbation theory gives the electronic permittivity and, except in most magnets, the Born charges. Where it can't take the ground state's functional, another stands in. Harmonic vibrations give the ions' part. Against measurements, r²SCAN's electronic permittivity was typically 5% off (HSE06's 2%), at worst 31% high or 66% low, and the top frequency 3%. Across 120 crystals, r²SCAN's static permittivity was typically 4% off below 20, and 21% above. Our DFT code gives the electrons' response and force constants. A repeat uses VASP. Our own scripts take slopes where runs give only forces or Berry phases, impose symmetry and sum rules, find the modes, and apply Gonze and Lee's formulas.", "caveats": ["Our DFT code calculated the response to a field and the vibrations at Γ by perturbation theory in r²SCANh, for the relaxed crystal. The field's k-mesh was a little too coarse. So the response is corrected by two thirds of the change that r²SCAN shows from that mesh to a converged one, since HSE06's electronic permittivity changed by about that share in our tests.", "Those differ slightly, which adds to the error of any difference between the runs, and can by itself fail a check."]}, "values": {"electronic_permittivity": 8.8, "static_permittivity": 35.9, "refractive_index": 2.967, "birefringence": 1.02, "lowest_optical_vibration_at_Γ_in_cm⁻¹": 113, "highest_vibration_at_Γ_without_the_longitudinal_shift_in_cm⁻¹": 254, "highest_vibration_at_Γ_with_the_longitudinal_shift_in_cm⁻¹": 266}, "structure": {"cell": {"a": 3.811, "c": 6.422}, "sites": [["Zr", "1a", 0, 0, 0], ["Se", "2d", "1/3", "2/3", 0.2421]], "relaxed_in": "r²SCANh", "starting_structure": "a calculated one from the Materials Project"}, "notes_on_the_results": {"notes": ["Our DFT code calculated the response to a field and the vibrations at Γ by perturbation theory in r²SCANh, for the relaxed crystal. The field's k-mesh was a little too coarse. So the response is corrected by two thirds of the change that r²SCAN shows from that mesh to a converged one, since HSE06's electronic permittivity changed by about that share in our tests. Uncorrected, its mean is 8.67.", "Electronic permittivity ε∞, with the ions held: 10.68 in the plane of a and b and 5.05 along c, with a mean of 8.80. Well below the gap and above the vibrations, the mean gives a refractive index of 2.967, and the birefringence is 1.020, with the lower index for a field along c.", "Born charges in e, as means over directions: Zr +5.22 (principal values +1.71, +6.98 and +6.98), Se −2.61 (principal values −3.49, −3.49 and −0.86).", "Static permittivity, with the ions free and the cell held: 51.1 in the plane of a and b and 5.53 along c, with a mean of 35.9. Of the 27.1 that the ions add to the mean, 26.9 comes from the vibration at 113 cm⁻¹ (kinetic energy 63% Zr and 37% Se). The polar vibrations' mean frequency, weighted by what each adds and taken over inverse squares, is 113 cm⁻¹.", "Optical vibrations at Γ, without the longitudinal shift, in cm⁻¹: 113* (×2), 149 (×2), 193, 254*. Those marked * are infrared-active. The lowest one's kinetic energy is 63% Zr and 37% Se, and the highest one's 63% Zr and 37% Se. With the field that a long polar wave brings, the highest frequency in any direction is 266 cm⁻¹."]}, "run_times": {"this_calculation": ["Our DFT code, r²SCANh DFPT Γ-point phonons with their ground state (3 atoms, 320 k-points): 67 s on 32 vCPUs (AMD EPYC).", "Our DFT code, r²SCANh single point (3 atoms, 144 k-points): 9 s on 16 vCPUs (Intel Xeon).", "Our DFT code, r²SCANh DFPT permittivity and Born charges with their ground state (3 atoms, 144 k-points): 47 s on 16 vCPUs (AMD EPYC).", "Our DFT code, r²SCANh DFPT permittivity and Born charges with their ground state (3 atoms, 450 k-points): 1.9 min on 32 vCPUs (AMD EPYC).", "Our DFT code, r²SCAN DFPT permittivity and Born charges with their ground state, 2 runs (3 atoms): 39 s (144 k-points) and 1.9 min (450 k-points) on 4 vCPUs (Intel Xeon).", "Our DFT code, r²SCAN DFPT permittivity and Born charges with their ground state (3 atoms, 320 k-points, 1,352-point k-mesh for the density and further k-points of its own for the field's response): 40 s on 4 vCPUs (Intel Xeon).", "Together these used 2.1 vCPU-hours."]}}